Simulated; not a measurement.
{"property": "capture of carriers at a defect's level", "host": "β-Si₃N₄", "formula": "Si3N4", "space_group": "P6_3/m", "defect": "Cd on a site of Si", "symbol": "Cd_Si", "level": "(-1/-2)", "series": ["Capture at the levels of Cd_Si in β-Si₃N₄", "Capture at the (-1/-2) level of Cd_Si in β-Si₃N₄, alone and with a neighbouring defect", "Capture at the (-1/-2) level of defects on a site of Si in β-Si₃N₄", "Capture at the (-1/-2) level of Cd on a cation's site, in several hosts"], "method": "Every value is calculated by DFT, and not measured, in our plane-wave PAW DFT code. Each is under its method's name: the screened hybrid HSE06; DD-r²SCAN, which is r²SCAN with a share of 1/ε∞ = 0.248 of unscreened exact exchange; the middle-range hybrid HISS; or plain r²SCAN, whose gap is too narrow. The cell has 168 sites, on r²SCAN's lattice, with one mean-value k-point and smooth cutoffs centred on 480 eV (HSE06 and HISS) and 510 eV (DD-r²SCAN and r²SCAN). Each charge's start came from a search of many sites, shapes and spins in r²SCAN and HSE06. HSE06 relaxed those starts. To find two states that a downhill path joins, one charge's structure is then given the other charge and relaxed. Each method relaxed both states at those spins, and followed each along the line through the minima, with closed shells kept unpolarised. Lower electronic states were searched for at both minima's structures, and not at the other points. The points take a looser SCF tolerance than the default, which moved a test's energy by under 0.2 meV. Where the carrier leaves its orbital on the defect, the difference of the two curves is extended as a straight line. Levels have Kumagai and Oba's correction (Phys. Rev. B 89, 195205), and count from that method's own band edges. The ions beyond the cell are added, as a second vibration that a point charge displaces, to the relaxation energies, Huang–Rhys factors, light, barriers and cross-sections. Cross-sections follow Alkauskas, Yan and Van de Walle (Phys. Rev. B 90, 075202), on each method's anharmonic curves. All take HSE06's electron–phonon coupling with the bands within 26 meV of the edge, uncorrected for the cell's charge, and a point charge's Sommerfeld factor at HSE06's harmonic mean mass. That analysis is by our own code. There is no spin–orbit coupling, dispersion term, vibrational entropy or narrowing of the gap by vibrations.", "lab_check": {"result": "This kind missed most of the marks that were set before it was compared with measurements. Only its levels passed. The figures are HSE06's, mostly for Si, Ge and GaN, and no gate oxide or silicon nitride was checked.", "levels": "Passed in HSE06 and DD-r²SCAN, and missed in the other two. 55 of 57 were found, and missed by 0.13 eV on average (10% of the gap), and by up to 0.67. DD-r²SCAN's missed by 0.13, HISS's by 0.18 and r²SCAN's by 0.28. Differences within a host missed by 0.14 eV, which is 90% of their mean size, though those over 0.2 eV had the right sign in 93% of pairs. The only three in oxides (Ga₂O₃ and ZnO) were all about 0.4 eV too shallow (34 to 71% of their depth). HSE06's gaps of GaN and AlN are 8% too narrow, and the other hybrids' 5 to 16% too wide. Oxides' gaps may be further off.", "relaxation_energies": "Missed. 20 were too large by 0.17 eV on average (53% of the measured mean), as an offset and not a factor, and the other hybrids' were larger still. In GaN about 0.07 eV of that comes from how the measured ones are defined. Changes within a host were good to 28%, and those over 0.1 eV had the right sign in 96% of pairs. Ten phonon energies were 37% too low, largely as they leave out the ions beyond the cell.", "light": "Missed. All 16 energies were too low, by 0.45 eV on average (17%; DD-r²SCAN's missed by 12% and HISS's by 11%) and by up to 1.3 in ZnO, though changes over 0.2 eV within a host all had the right sign. Ten widths in GaN were within 11% on average, but their order was unreliable.", "cross_sections": "Missed badly. 30 of 44 got a value. The 16 that release under three times their relaxation energy were off by a median factor of 10, and by up to 10⁵. The other 14 were off by a median factor of about 6,000, and by up to 10¹⁰ or more, nearly all too low, as were all 7 at attractive centres.", "barriers": "Missed. The cross-sections' own had a value for only 11, which missed by 0.02 eV on average, or as much as their size. Of the 16 classical barriers on the curves, 8 were under 0.1 eV, and the rest were 0.12 to 2.3 eV. So a high barrier or a small cross-section here doesn't show that the real capture is slow."}, "known_error": "A random sample, of 69 levels of 25 defects, was repeated in HSE06 in a cell about twice as large, at one k-point. In gaps over 2 eV the levels moved by 0.3% of the gap on average, the relaxation energies by 1.5% of their mean and the barriers by 5% of theirs. In narrower gaps those were 1.3%, 7% and 27%, the last mostly in a few cases. Cross-sections typically moved under twofold, but at worst by over 10⁵ (in Ge). By the later, fuller set of those repeats, about one in nine distances between the minima, and one in seven Huang–Rhys factors, moved by 10% or more. Searching 26 crossings in all coordinates changed their barriers by about 20% of their mean, and lowered 5 by over 0.1 eV. In a small cell, VASP's HSE06 repeated 172 sums of the two relaxation energies to 0.3% of their mean in the wider gaps, and to 0.5% in the narrower. In one more it ended in another electronic state, and was 55% higher. A barrier that rests on an extended curve is rough. Searching 47 defects again, with three times the random moves, found a state that was over 0.1 eV lower at 5 of their 154 stable charges (3%), all in oxides.", "definitions": "Q is the mass-weighted distance along the straight line from the higher charge's minimum (x = 0) to the lower's (x = 1). A charge's relaxation energy is its energy at the other's structure above its own minimum. Its phonon energy is from the cell's curvature along Q about that minimum, and its Huang–Rhys factor counts the phonons in its relaxation. A barrier on the curves is the least classical energy at which the two states meet, with the carrier at its band's edge. Tunnelling or a crossing off the line can make a real activation energy far lower, and a repulsive centre's field adds to it. Marcus's is (released − λ)²/4λ, for the mean relaxation energy λ, where the two are within twofold. A capture is inverted if it releases more than the final charge's relaxation energy. Light's energies are vertical ones, between the level and that band's edge. They're given where they lie in the gap and both charges keep the carrier on the defect, and don't show that it glows. A width is at half height, for a Gaussian. It takes one vibration along the line for all those in the cell, and so is narrower than they would give wherever soft and stiff ones both take part. A cross-section is for direct capture by many phonons alone, into one final structure, and is the coefficient over √(3kT/m), with the density-of-states mass. It leaves out capture through excited or hydrogen-like states, other vibrations, Auger capture and light, so a real one can be far larger. The carrier is taken to be in its band, though many oxides trap holes by themselves. A host's atom between the sites, with an empty site beside it, has sometimes just swung aside by about 1 Å, with its bonds whole. A small v is a vacancy.", "band_gap_eV": {"HSE06": 5.77, "DD-r²SCAN": 6.95, "HISS": 6.62, "r²SCAN": 4.99}, "level_above_valence_band_eV": {"HSE06": 1.44, "DD-r²SCAN": 2.04, "HISS": 1.93, "r²SCAN": 0.95}, "distance_between_the_minima_u½Å": {"HSE06": 1.36, "DD-r²SCAN": 1.38, "HISS": 1.41, "r²SCAN": 1.12}, "longest_move_of_an_atom_Å": {"HSE06": 0.09, "DD-r²SCAN": 0.1, "HISS": 0.1, "r²SCAN": 0.07}, "part_of_each_relaxation_energy_from_ions_beyond_the_cell_eV": 0.21, "states": [{"charge": -1, "net_spin_μB": 1, "structure_in_HSE06": "One Cd lies on a 4-fold site of Si, with 4 N at 2.04 to 2.15 Å.", "relaxation_is_a_rough_one_from_an_extended_curve_in": "r²SCAN", "relaxation_energy_eV": {"HSE06": 0.72, "DD-r²SCAN": 0.84, "HISS": 0.89, "r²SCAN": 0.47}, "phonon_energy_meV": {"HSE06": 49, "DD-r²SCAN": 52, "HISS": 52, "r²SCAN": 49}, "Huang_Rhys_factor": {"HSE06": 12.0, "DD-r²SCAN": 14.0, "HISS": 15.0, "r²SCAN": 6.9}}, {"charge": -2, "net_spin_μB": 0, "structure_in_HSE06": "One Cd lies on a 4-fold site of Si, with 4 N at 2.06 to 2.09 Å.", "relaxation_energy_eV": {"HSE06": 0.86, "DD-r²SCAN": 0.95, "HISS": 0.99, "r²SCAN": 0.72}, "phonon_energy_meV": {"HSE06": 57, "DD-r²SCAN": 60, "HISS": 60, "r²SCAN": 61}, "Huang_Rhys_factor": {"HSE06": 13.0, "DD-r²SCAN": 14.0, "HISS": 15.0, "r²SCAN": 10.0}}], "electron_capture": {"reaction": "Cd_Si(-1) + e⁻ → Cd_Si(-2)", "centre": "repulsive", "energy_released_eV": {"HSE06": 4.32, "DD-r²SCAN": 4.91, "HISS": 4.69, "r²SCAN": 4.04}, "barrier_on_the_curves_eV": {"HSE06": "over 2.5", "DD-r²SCAN": "over 2.5", "HISS": "over 2.5", "r²SCAN": "over 2.5"}, "Marcus's_barrier_eV": {"HSE06": "over 2.5", "DD-r²SCAN": "over 2.5", "HISS": "over 2.5", "r²SCAN": "over 2.5"}, "emitted_light_eV": {"HSE06": 3.46, "DD-r²SCAN": 3.96, "HISS": 3.7, "r²SCAN": 3.31}, "its_width_at_0_K_eV": {"HSE06": 0.6, "DD-r²SCAN": 0.62, "HISS": 0.63, "r²SCAN": 0.58}, "absorbed_light_that_frees_the_carrier_eV": {"HSE06": 5.04, "DD-r²SCAN": 5.74, "HISS": 5.58}, "doubts_on_the_cross_section": "In HSE06 the capture releases over three times its relaxation energy, where one vibration gives far too little, and other routes usually take over. The coupling along the line is very weak, as it is where symmetry forbids it, so other vibrations, or a band just past the edge, may carry the capture.", "direct_multiphonon_cross_section_at_300_K_cm²": {"HSE06": "under 1e-24", "DD-r²SCAN": "under 1e-24", "HISS": "under 1e-24", "r²SCAN": "under 1e-24"}, "in_HSE06": {"coupling_eV_per_u½Å": 0.0006, "coupling_taken_at": "Cd_Si(-2)", "Sommerfeld_factor_at_300_K": 0.0019}}, "hole_capture": {"reaction": "Cd_Si(-2) + h⁺ → Cd_Si(-1)", "centre": "attractive", "energy_released_eV": {"HSE06": 1.44, "DD-r²SCAN": 2.04, "HISS": 1.93, "r²SCAN": 0.95}, "barrier_rests_on_an_extended_curve_in": "HSE06, DD-r²SCAN, HISS and r²SCAN", "Marcus's_barrier_eV": {"HSE06": 0.13, "DD-r²SCAN": 0.37, "HISS": 0.26, "r²SCAN": 0.05}, "emitted_light_eV": {"HSE06": 0.72, "DD-r²SCAN": 1.21, "HISS": 1.04}, "its_width_at_0_K_eV": {"HSE06": 0.51, "DD-r²SCAN": 0.56, "HISS": 0.58}, "absorbed_light_that_frees_the_carrier_eV": {"HSE06": 2.31, "DD-r²SCAN": 2.99, "HISS": 2.92, "r²SCAN": 1.67}, "direct_multiphonon_cross_section_at_300_K_cm²": {"HSE06": 1.2e-14, "DD-r²SCAN": 2e-16, "HISS": 1.2e-15, "r²SCAN": 3.5e-14}, "its_range_among_the_hybrids_in_decades": 1.8, "in_HSE06": {"coupling_eV_per_u½Å": 0.047, "coupling_taken_at": "Cd_Si(-1)", "Sommerfeld_factor_at_300_K": 41.0, "coefficient_at_300_K_cm³_per_s": 1.3e-07, "cross_section_cm²": {"150 K": 1.8e-14, "450 K": 1.1e-14}, "its_activation_energy_near_300_K_eV": -0.01}}, "agreement_between_methods": {"the_level_lies": {"in the gap's lower half": "HSE06, DD-r²SCAN, HISS and r²SCAN"}, "the_lower_barrier_on_the_curves_is": {"the hole's": "HSE06, DD-r²SCAN, HISS and r²SCAN"}, "the_electron's_capture_is": {"inverted": "HSE06, DD-r²SCAN, HISS and r²SCAN"}, "the_hole's_capture_is": {"inverted": "HSE06, DD-r²SCAN, HISS and r²SCAN"}, "range_of_λ_among_the_hybrids_as_percent_of_its_mean": 17}, "atoms_in_HSE06": {"orbital_that_takes_the_carrier": "By Löwdin's projections at x = 0.5 and one k-point, which can make like atoms differ, it has 62% on N4 (mostly p), 6% on N7 (mostly p) and 6% on N6 (mostly p), and 4% on the half of the atoms that is furthest from the defect.", "bonds_and_near_distances_that_change_most_Å_from_-1_to_-2": ["Si2–N4 1.728 → 1.633", "Si1–N4 1.726 → 1.637", "N4–Cd1 2.147 → 2.090", "Si1–N5 1.729 → 1.763", "Si2–N9 1.723 → 1.752", "Si2–N8 1.724 → 1.752"], "columns": "atom | place at x = 0, in Å from the defect's middle | move to x = 1, in Å | moments at x = 0 and 1, in μB | Bader charges likewise", "nearest_atoms": ["Cd1 | 0.00 0.00 0.00 | 0.08 -0.05 0.00 | 0.02 0.00 | 1.11 1.11", "N1 | 0.07 1.01 1.78 | -0.02 -0.01 0.00 | 0.01 0.00 | -2.22 -2.24", "N2 | 0.08 1.01 -1.78 | -0.02 -0.01 0.00 | 0.01 0.00 | -2.22 -2.24", "N3 | -1.54 -1.38 0.00 | -0.02 0.04 0.00 | 0.00 0.00 | -2.25 -2.26", "N4 | 1.65 -1.38 0.00 | 0.03 -0.02 0.00 | 0.64 0.00 | -1.68 -2.25", "N5 | 2.83 1.21 0.00 | 0.00 -0.01 0.00 | 0.00 0.00 | -2.39 -2.39", "Si1 | 3.13 -0.49 0.00 | -0.06 -0.05 0.00 | 0.04 0.00 | 3.19 3.19", "Si2 | 1.25 -3.06 0.00 | 0.01 0.08 0.00 | 0.04 0.00 | 3.19 3.20", "N6 | 1.42 -1.19 2.85 | 0.00 0.01 0.08 | 0.06 0.00 | -2.35 -2.39", "N7 | 1.42 -1.18 -2.85 | 0.00 0.01 -0.08 | 0.06 0.00 | -2.35 -2.39", "N8 | 0.41 -3.45 -1.45 | -0.01 0.01 0.00 | 0.01 0.00 | -2.39 -2.40", "N9 | 0.41 -3.45 1.46 | -0.01 0.01 0.00 | 0.01 0.00 | -2.39 -2.40"]}, "curves_in_HSE06": {"columns": "x | Q in u½Å | the cell's energy in eV above its own minimum, of Cd_Si(-1) | of Cd_Si(-2). Brackets mark a point that the curve leaves out, as one charge's electrons are changing their state there or before it, and a dash one that wasn't obtained.", "points": ["-2.32 | -3.15 | 2.586 | 6.137", "-1.68 | -2.28 | 1.388 | 4.174", "-1.08 | -1.47 | 0.592 | 2.633", "-0.52 | -0.70 | 0.137 | 1.455", "0.00 | 0.00 | 0.000 | 0.658", "0.25 | 0.34 | 0.033 | 0.377", "0.50 | 0.68 | 0.131 | 0.171", "0.75 | 1.02 | 0.294 | 0.044", "1.00 | 1.36 | 0.515 | 0.000", "1.45 | 1.97 | (0.808) | 0.150", "1.89 | 2.57 | – | 0.614", "2.33 | 3.16 | – | 1.416", "2.78 | 3.76 | – | 2.619"]}, "host_crystal": {"primitive_cell_Å": ["0.0000 0.0000 -2.9061", "3.8027 -6.5865 0.0000", "-7.6055 0.0000 0.0000"], "supercell_matrix": [[0, 2, 1], [0, 1, -1], [-4, -1, 0]], "nearest_image_Å": 13.2, "means_over_directions_in_r²SCAN": {"optical_permittivity": 4.02, "static_permittivity": 7.75, "mean_longitudinal_optical_phonon_meV": 130}, "masses_of_one_band_and_valley_in_HSE06": {"electron": {"density_of_states": 0.71, "harmonic_mean": 0.47}, "hole": {"density_of_states": 1.0, "harmonic_mean": 0.96}}}, "run_times": ["HSE06 relaxation and search for lower electronic states in our DFT code, 3 runs (168 atoms): 18 to 24 s each on one H200.", "HSE06 in our DFT code: both charges' relaxations, the points of both curves, and the searches for lower electronic states (168 atoms): 125 s on one H200.", "HSE06 relaxation of the perfect supercell, and band edges in the primitive cell, in our DFT code (168 atoms): 27 s on one H200.", "HSE06 electron–phonon couplings with the band edges in our DFT code (168 atoms): 97 s on one H200.", "DD-r²SCAN in our DFT code: both charges' relaxations, the points of both curves, and the searches for lower electronic states (168 atoms): 161 s on one H200.", "DD-r²SCAN relaxation of the perfect supercell, and band edges in the primitive cell, in our DFT code (168 atoms): 17 s on one H200.", "HISS in our DFT code: both charges' relaxations, the points of both curves, and the searches for lower electronic states (168 atoms): 216 s on one H200.", "HISS relaxation of the perfect supercell, and band edges in the primitive cell, in our DFT code (168 atoms): 37 s on one H200.", "r²SCAN in our DFT code: both charges' relaxations, the points of both curves, and the searches for lower electronic states (168 atoms): 472 s on 32 vCPUs (Intel Xeon).", "r²SCAN relaxation of the perfect supercell, and band edges in the primitive cell, in our DFT code (168 atoms): 12 s on 32 vCPUs (AMD EPYC)."]}